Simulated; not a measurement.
{"formula": "YMg2Ga9", "space_group": "P4/mmm", "property": "electric field gradients and quadrupole couplings", "method": {"name": "r²SCAN", "program": "dft", "known_error": "In our tests on 74 crystals, 83 quadrupole couplings of various elements lay typically 10% from the measured ones, and within 25% four times in five, though small ones can be far off."}, "notes": ["The gradients are for atoms at rest. Vzz is the tensor's principal value of largest size. A coupling is the size of eQVzz/h, for the isotope's tabulated quadrupole moment Q (Stone, IAEA, INDC(NDS)-0833, 2021). A site's number counts its element's sites in the structure's order."], "caution": "Some of these results are doubtful; see the notes after them.", "values": {"sites": {"Y": {"Vzz_1e21_V_per_m2": 1.15, "asymmetry": 0.0}, "Mg": {"Vzz_1e21_V_per_m2": 0.08, "asymmetry": 0.0, "isotope": "25Mg", "quadrupole_coupling_size_MHz": 0.397, "highest_NQR_line_MHz": 0.119}, "Ga1": {"Vzz_1e21_V_per_m2": 8.19, "asymmetry": 0.0, "Vzz_axis": "along c", "isotope": "69Ga", "quadrupole_coupling_size_MHz": 33.9, "highest_NQR_line_MHz": 16.9}, "Ga2": {"Vzz_1e21_V_per_m2": 2.29, "asymmetry": 0.69, "Vzz_axis": "at right angles to c", "isotope": "69Ga", "quadrupole_coupling_size_MHz": 9.47, "highest_NQR_line_MHz": 5.09}, "Ga3": {"Vzz_1e21_V_per_m2": 1.41, "asymmetry": 0.0, "Vzz_axis": "along c", "isotope": "69Ga", "quadrupole_coupling_size_MHz": 5.84, "highest_NQR_line_MHz": 2.92}, "Ga4": {"Vzz_1e21_V_per_m2": 4.47, "asymmetry": 0.31, "Vzz_axis": "at right angles to c", "isotope": "69Ga", "quadrupole_coupling_size_MHz": 18.5, "highest_NQR_line_MHz": 9.4}}}, "structure": {"cell": {"a": 4.171, "c": 12.556}, "sites": [["Y", "1a", 0, 0, 0], ["Mg", "2g", 0, 0, 0.336], ["Ga", "1c", 0.5, 0.5, 0], ["Ga", "2e", 0, 0.5, 0.5], ["Ga", "2h", 0.5, 0.5, 0.3336], ["Ga", "4i", 0, 0.5, 0.1766]], "relaxed_in": "r²SCAN", "starting_structure": "a calculated one from the Alexandria database"}, "ground_state": {"method": "r²SCAN", "program": "dft", "energy_above_hull_meV_per_atom": 87, "magnetic_order": "none"}, "notes_on_the_results": {"notes": ["At Ga3, a coarser mesh of k-points changes the gradient by 25%.", "By Löwdin's projections, Ga1's p orbital along the axis of Vzz holds 0.52 electrons, and the two across it 0.71 each on average; Ga2's p orbital along the axis of Vzz holds 0.61 electrons, and the two across it 0.78 each on average; Ga4's p orbital along the axis of Vzz holds 0.60 electrons, and the two across it 0.77 each on average. These counts move charge from anions to cations, so they compare only between sites with like neighbours, and to about 0.03 electron. In our tests an imbalance of under 0.2 electron followed the gradient poorly.", "At Y and Mg, a coarser mesh of k-points may change the gradient by up to a quarter, or by 0.04 × 10²¹ V/m² where it is small."]}, "run_times": {"this_property": ["r²SCAN single point with electric field gradients (12 atoms, 864 k-points): 9 s on 16 vCPUs (AMD EPYC).", "r²SCAN single point with electric field gradients (12 atoms, 392 k-points): 23 s on 4 vCPUs (AMD EPYC).", "r²SCAN single point (12 atoms, 392 k-points): 31 s on 4 vCPUs (AMD EPYC).", "Together these used 6.0 vCPU-minutes."]}}